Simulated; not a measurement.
{"formula": "Sc4Ni2CuGa", "space_group": "R-3m", "property": "optical response and colour of a metal", "method": {"name": "r²SCAN", "program": "dft", "known_error": "In our tests on 21 metals, its reflectance near 633 nm missed the measured one by 4 percentage points in the median, but by 19 to 28 in copper, TiN and AuAl₂, and in an earlier test by 38 in VN."}, "notes": ["The spectrum is that of independent particles, without local fields or spin–orbit coupling. The free electrons' damping isn't calculated, but taken as 0.1 eV. The transitions between bands are smeared by 0.1 eV, and their lifetimes, which would smooth peaks and dips, are left out.", "A reflectance is a flat surface's at normal incidence, and the colour is that of its mirror reflection in daylight. They and ε are means over polarisations. The film is free-standing and has that mean ε, and the sunlight is AM1.5G. The sphere is far smaller than the wavelength, and a value for a range is a mean over photon energy. The dip is the lowest clear local minimum from 390 to 750 nm, and its place is only rough.", "The lowest plasmon is taken as the first energy at which ε₁ rises through zero with an ε₂ under 2, or under 5 if that zero is sharp. The strongest peak of energy loss can lie far higher. Over 8 eV ε₁ often grazes zero, so the plasmon can be many eV wide, and another zero could have counted. Its energy hasn't been tested against measurement."], "values": {"unscreened_plasma_energy_of_free_electrons_eV": 4.16, "least_unscreened_plasma_energy_over_polarisations_eV": 4.07, "polarisation_of_plasmon_and_onset": "none, as they are those of the mean ε", "lowest_plasmon_eV": 13.6, "interband_onset_eV": null, "reflectance_percent": {"450 nm": 46, "550 nm": 37, "633 nm": 33, "650 nm": 34}, "permittivity_at_633_nm": {"ε1": 2.6, "ε2": 7.9}, "dip_in_reflectance": {"wavelength_nm": 620, "reflectance_percent": 33}, "interband_ε2": {"0.5 eV": 115, "0.75 eV": 33, "1 eV": 13, "1.25 eV": 6.9, "1.5 eV": 5.1, "2 eV": 7.8, "3 eV": 9.7, "5 eV": 8.7}, "colour_CIELAB": {"L*": 67, "a*": -1, "b*": -10, "C*": 10}, "sunlight_absorbed_by_an_opaque_piece_percent": 43, "daylight_through_a_10_nm_film_percent": 40, "width_of_hyperbolic_range_eV": 0.0, "absorption_of_a_small_sphere_in_water_um2_per_um3": {"400 to 700 nm": 18, "700 to 1350 nm": 12}, "mean_interband_ε2_from_800_to_2500_nm": 25}, "structure": {"cell": {"a": 4.549, "c": 22.366}, "sites": [["Sc", "6c", 0, 0, 0.122], ["Sc", "6c", 0, 0, 0.3727], ["Ni", "6c", 0, 0, 0.2466], ["Cu", "3a", 0, 0, 0], ["Ga", "3b", 0, 0, 0.5]], "relaxed_in": "r²SCAN", "starting_structure": "a calculated one from the Alexandria database"}, "ground_state": {"method": "r²SCAN", "program": "dft", "energy_above_hull_meV_per_atom": 23, "magnetic_order": "none"}, "notes_on_the_results": {"notes": ["The free electrons' plasma energy is 4.16 eV (4.2 across c and 4.1 along c). The mean ε₁ first rises through zero at 1.73 eV, but with an ε₂ of 6.8 that is too damped to count as a plasmon. The lowest zero that is sharp, or has little loss, is the plasmon at 13.60 eV.", "Up to 8 eV, the mean ε₂ of the transitions between bands has local peaks of 15 at 2.6 eV and 13 at 4.1 eV. It is already over 1 at 0.3 eV, the lowest energy that is looked at, so no onset is given. A clear window, in which it stays under 1 just above the plasmon, is looked for only where the plasmon lies under 5 eV.", "Between 0.5 and 5 eV, a small sphere of it in water absorbs with its most prominent peak at 1.59 eV, where its cross-section for each volume is 30 μm² per μm³ and ε is −3.6 + 5.5i for the polarisation that absorbs most. By 5 eV that cross-section has risen further, to 57. The sphere's plasmon needs ε₁ near −3.5 and a small ε₂."]}, "run_times": {"this_property": ["r²SCAN single point with independent-particle optics (8 atoms, 500 k-points, 128 bands, k·p interpolation between the k-points): 87 s on 4 vCPUs (AMD EPYC)."]}}